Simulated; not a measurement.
{"material": "amorphous SiO₂/largely crystalline HfO₂ with an oxide layer of 75% Gd and 25% Mg", "family": "dipole layers between amorphous silica and largely crystalline hafnia", "design": {"dopant": "Gd", "codopant": "Mg", "share": 25}, "added_cations_1e14_per_cm2": {"Gd": 5.44, "Mg": 1.81}, "method": "Learned potentials made this structure. NEP89 quenched the two films, and PET-MAD relaxed them, and then, with every mass set to 25 u, melted the middle of the stack at 5000 K, held it at 3200 K for 4.5 ps, cooled it to 1400 K in 9 ps and then to 100 K, and relaxed it. r²SCAN in VASP at 420 eV (PAW, Γ point, dipole correction) then relaxed it for up to 12 steps, towards 0.12 eV/Å. Atoms tagged 0 stayed where the potentials put them, and those tagged 2 moved as one body. A threshold shift is the vacuum step of a blank, which is the same stack with a layer of HfO₂, less this stack's. The learned potential is poor for open 4f shells, so it melted Y in place of Gd, and only the DFT relaxation tells the two apart. There Gd is trivalent, with its 4f electrons held in the core, so their levels are left out of the gap. Our DFT code has no PAW file of Eu, Gd or Yb with 4f in the core, so VASP calculated these cells. The undoped ones are our DFT code's.", "check_against_measurements": "This method missed its check: for six elements, differences between mean shifts were 0.32 V off, where 0.25 was allowed and predicting no change gives 0.44. That supports a large change's direction, and not its size. The other quantities are unchecked. Measured with Gd alone, in other stacks: about −0.35 V from a cap of unknown dose, though +0.11 V without the gate's silicon overlayer (Caraveo-Frescas et al., Applied Physics Letters, 2012).", "limits": "There is no silicon channel, gate metal or fixed charge, and the layer was put at the interface by hand. The potentials have no explicit long-range electrostatics. PET-MAD's energies favour large dipoles more than r²SCAN's do, so it probably exaggerates differences between layers. The slab's free faces can set its gap. The melt's height is fixed by an assumed volume for each oxide, which the added thickness mostly repeats.", "note": "This is one small glass. Its step scatters from glass to glass by 0.6 to 1.2 V, depending on the layer, so only the mean of many is a prediction. A state's shares are of its weight inside VASP's PAW spheres, and another division would give other shares.", "zero_of_the_shifts": "The blank only adds HfO₂ to HfO₂, which should shift nothing, yet its vacuum step lies 0.26 ± 0.05 V from that of the stack with no layer, for an unknown cause. So the zero of these shifts is unsure by about that much, and those from the blank were mostly more negative than the measured ones.", "threshold_shift_of_all_cells_V": {"mean": -0.456, "standard_error": 0.075, "cells": 126, "mean_from_the_stack_with_no_layer": -0.186}, "r2SCAN": {"vacuum_step_hafnia_less_silica_eV": -1.248, "slab_gap_eV": 4.213, "highest_filled_state_shares": {"O": 0.93, "Si": 0.0, "Hf": 0.03, "Mg": 0.0, "Gd": 0.04}, "lowest_empty_state_shares": {"O": 0.15, "Si": 0.0, "Hf": 0.85, "Mg": 0.0, "Gd": 0.0}, "threshold_shift_V": -0.448, "largest_force_left_eV_per_angstrom": 0.099, "dopants": {"Gd": {"effective_coordination_number": 4.8, "oxygen_bond_angstrom": 2.267, "share_of_its_oxygens_on_Si": 0.44, "share_of_its_oxygens_on_Hf": 0.64}, "Mg": {"effective_coordination_number": 4.76, "oxygen_bond_angstrom": 2.036, "share_of_its_oxygens_on_Si": 0.11, "share_of_its_oxygens_on_Hf": 1.0}}, "Si_O_Si_bridges": 42, "oxygens_on_one_Si": 12, "O_O_bonds": 0}, "structure_from_the_learned_potentials": {"cell_angstrom": [10.5, 10.5, 29.0], "elements": "O O O O O Si Si O O O O O O O Si O O Si O O O Si Si Si Si O O Si O O O Si O Si O O O O O O O Si O O O Si O Si O O Si Si O O Si O Si O O Si Si O O O Si O Si O O Si O Si O O O O Hf Hf O Hf Hf O O O O O O O O Hf O O Hf Hf O Hf O Hf Hf O O O Hf O Hf Hf O Hf O Hf O O O O Hf O Hf Hf O Hf O Hf O Hf O O O O O O O O O O O O O O O Hf Hf Hf O O O O O O O Mg Gd O O O Gd O O O Gd Gd Gd Mg Gd", "tags": "0001000011000001111000010111010011111001001001101011111011010011100111102112122122111112222121222111112112221121221212221112111222121122212121121111111111111111111", "positions_angstrom": [[8.595, 2.858, 5.264], [7.49, 2.323, 7.575], [4.572, 2.184, 7.859], [7.826, 7.85, 10.673], [8.938, 7.068, 8.516], [7.246, 3.088, 6.166], [4.482, 1.883, 6.27], [7.182, 4.684, 6.448], [9.653, 2.877, 14.239], [2.665, 1.101, 9.337], [0.291, 10.341, 7.929], [3.583, 8.041, 5.813], [9.866, 8.601, 6.223], [5.073, 6.066, 6.377], [10.054, 2.414, 5.867], [9.964, 4.721, 11.614], [9.325, 9.933, 15.47], [4.252, 1.563, 9.286], [2.844, 3.338, 12.046], [5.875, 2.416, 5.586], [7.478, 7.368, 6.414], [3.532, 6.531, 6.417], [8.811, 2.454, 8.497], [9.176, 8.452, 11.424], [6.568, 6.095, 6.951], [8.053, 3.009, 11.962], [2.523, 9.244, 10.654], [3.944, 2.125, 12.014], [2.935, 6.519, 7.937], [3.543, 5.059, 9.914], [10.207, 0.818, 5.529], [3.209, 9.513, 6.4], [5.066, 2.392, 13.085], [0.569, 5.877, 11.312], [0.959, 9.921, 12.843], [3.256, 0.689, 12.237], [8.977, 1.145, 9.402], [2.65, 5.409, 5.603], [6.499, 6.269, 8.572], [4.675, 2.467, 10.555], [4.184, 0.282, 6.025], [2.167, 3.931, 6.144], [8.842, 3.71, 9.469], [8.343, 9.506, 8.041], [10.048, 2.59, 7.477], [7.728, 6.665, 9.592], [5.03, 1.19, 17.973], [9.527, 10.202, 8.939], [7.508, 5.378, 10.693], [0.786, 3.398, 5.44], [2.519, 4.434, 13.195], [2.401, 9.778, 12.22], [9.851, 9.427, 10.304], [4.776, 0.023, 9.572], [8.603, 4.168, 10.98], [2.064, 4.099, 7.778], [3.191, 10.025, 9.427], [3.131, 8.66, 13.145], [1.741, 9.798, 5.805], [8.115, 3.001, 13.601], [8.673, 8.107, 7.247], [3.147, 9.31, 8.002], [1.731, 5.651, 12.439], [5.098, 7.055, 12.279], [0.326, 3.611, 15.168], [3.262, 2.797, 5.739], [2.335, 5.307, 8.849], [5.603, 9.39, 13.656], [0.552, 2.502, 16.325], [4.642, 8.088, 13.449], [1.041, 5.729, 9.766], [0.245, 10.005, 6.339], [3.973, 2.777, 23.669], [10.253, 9.731, 19.975], [5.219, 3.147, 15.996], [1.531, 2.776, 23.729], [8.805, 0.966, 19.619], [2.68, 4.525, 23.304], [9.181, 8.025, 21.715], [0.832, 9.609, 17.944], [0.092, 6.275, 22.205], [9.221, 9.78, 23.665], [5.33, 4.676, 18.076], [5.221, 6.374, 20.074], [7.956, 6.032, 19.152], [4.819, 8.149, 17.887], [2.173, 8.392, 18.743], [9.221, 2.78, 23.668], [6.779, 2.777, 23.722], [2.679, 1.025, 23.303], [6.46, 1.028, 21.904], [8.86, 7.144, 14.986], [7.926, 4.527, 23.296], [0.974, 2.492, 18.369], [1.531, 9.774, 23.728], [0.094, 2.777, 22.199], [9.183, 1.034, 21.711], [6.286, 9.804, 18.137], [3.845, 1.21, 19.532], [7.841, 2.95, 19.516], [10.311, 5.026, 15.68], [10.312, 6.328, 20.098], [2.68, 8.024, 23.305], [1.62, 8.892, 16.181], [9.138, 4.544, 19.628], [5.342, 6.278, 22.195], [6.456, 4.528, 21.905], [7.927, 8.026, 23.297], [6.438, 6.04, 16.191], [4.652, 5.166, 15.762], [3.933, 1.028, 21.717], [7.556, 1.042, 17.905], [6.78, 6.278, 23.721], [3.973, 9.78, 23.675], [8.862, 7.991, 19.489], [3.931, 8.031, 21.718], [3.837, 7.886, 19.636], [7.93, 1.028, 23.295], [1.208, 1.026, 21.913], [0.095, 9.775, 22.198], [10.387, 2.575, 20.082], [6.385, 2.884, 17.91], [1.702, 3.723, 14.362], [5.342, 2.777, 22.196], [7.466, 8.212, 17.947], [7.566, 4.47, 13.999], [7.951, 3.579, 16.799], [1.206, 4.528, 21.918], [1.533, 6.275, 23.736], [3.976, 6.278, 23.672], [7.647, 9.823, 19.823], [6.781, 9.778, 23.723], [0.146, 4.37, 18.287], [4.789, 9.827, 19.94], [9.178, 4.533, 21.712], [3.929, 4.531, 21.715], [9.221, 6.276, 23.676], [5.126, 2.795, 20.064], [1.208, 8.022, 21.916], [4.052, 4.612, 19.617], [5.342, 9.778, 22.199], [8.247, 5.374, 15.62], [10.116, 0.89, 18.014], [6.458, 8.028, 21.906], [2.762, 3.11, 19.068], [6.323, 10.13, 16.135], [4.514, 7.323, 14.9], [3.951, 4.919, 13.758], [10.34, 7.28, 11.638], [3.411, 7.938, 16.399], [4.946, 5.152, 11.469], [3.08, 5.92, 16.734], [8.799, 8.97, 12.875], [10.146, 7.962, 17.952], [1.158, 6.304, 18.108], [2.126, 0.678, 18.61], [7.455, 1.725, 14.338], [2.714, 6.073, 19.609], [0.152, 8.665, 14.405], [8.928, 1.396, 16.135], [5.412, 1.196, 14.841], [6.318, 6.559, 18.164], [7.471, 8.809, 14.784]]}, "structure_after_r2SCAN": {"cell_angstrom": [10.5, 10.5, 29.0], "elements": "O O O O O Si Si O O O O O O O Si O O Si O O O Si Si Si Si O O Si O O O Si O Si O O O O O O O Si O O O Si O Si O O Si Si O O Si O Si O O Si Si O O O Si O Si O O Si O Si O O O O Hf Hf O Hf Hf O O O O O O O O Hf O O Hf Hf O Hf O Hf Hf O O O Hf O Hf Hf O Hf O Hf O O O O Hf O Hf Hf O Hf O Hf O Hf O O O O O O O O O O O O O O O Hf Hf Hf O O O O O O O Mg Gd O O O Gd O O O Gd Gd Gd Mg Gd", "tags": "0001000011000001111000010111010011111001001001101011111011010011100111102112122122111112222121222111112112221121221212221112111222121122212121121111111111111111111", "positions_angstrom": [[8.595, 2.858, 5.264], [7.49, 2.323, 7.575], [4.572, 2.184, 7.859], [7.73, 7.961, 10.597], [8.938, 7.068, 8.516], [7.246, 3.088, 6.166], [4.482, 1.883, 6.27], [7.182, 4.684, 6.448], [9.498, 3.157, 14.187], [2.602, 1.11, 9.274], [0.291, 10.341, 7.929], [3.583, 8.041, 5.813], [9.866, 8.601, 6.223], [5.073, 6.066, 6.377], [10.054, 2.414, 5.867], [10.004, 4.699, 11.556], [9.235, 9.991, 15.411], [4.187, 1.583, 9.27], [2.664, 3.376, 12.015], [5.875, 2.416, 5.586], [7.478, 7.368, 6.414], [3.532, 6.531, 6.417], [8.811, 2.454, 8.497], [9.086, 8.496, 11.387], [6.568, 6.095, 6.951], [7.981, 3.093, 11.879], [2.459, 9.316, 10.664], [3.831, 2.236, 11.967], [2.935, 6.519, 7.937], [3.517, 5.055, 9.929], [10.207, 0.818, 5.529], [3.209, 9.513, 6.4], [4.992, 2.619, 12.97], [0.526, 5.933, 11.24], [0.901, 10.01, 12.837], [3.219, 0.776, 12.28], [8.983, 1.151, 9.404], [2.65, 5.409, 5.603], [6.499, 6.269, 8.572], [4.547, 2.534, 10.506], [4.184, 0.282, 6.025], [2.167, 3.931, 6.144], [8.8, 3.75, 9.413], [8.343, 9.506, 8.041], [10.048, 2.59, 7.477], [7.71, 6.725, 9.576], [4.907, 1.348, 17.774], [9.527, 10.202, 8.939], [7.576, 5.472, 10.692], [0.786, 3.398, 5.44], [2.449, 4.561, 13.101], [2.342, 9.868, 12.22], [9.843, 9.438, 10.301], [4.718, 0.056, 9.602], [8.618, 4.219, 10.921], [2.064, 4.099, 7.778], [3.146, 10.041, 9.417], [3.092, 8.745, 13.133], [1.741, 9.798, 5.805], [7.962, 3.153, 13.506], [8.673, 8.107, 7.247], [3.147, 9.31, 8.002], [1.694, 5.8, 12.364], [5.044, 7.175, 12.072], [0.239, 3.807, 15.098], [3.262, 2.797, 5.739], [2.335, 5.307, 8.849], [5.58, 9.524, 13.43], [0.473, 2.637, 16.189], [4.645, 8.205, 13.258], [1.019, 5.779, 9.706], [0.245, 10.005, 6.339], [3.837, 2.941, 23.454], [10.13, 9.904, 19.802], [5.183, 3.284, 15.847], [1.395, 2.94, 23.515], [8.684, 1.133, 19.444], [2.545, 4.69, 23.089], [9.045, 8.19, 21.501], [0.722, 9.763, 17.88], [-0.044, 6.439, 21.991], [9.086, 9.945, 23.451], [5.198, 4.825, 17.873], [5.087, 6.522, 19.884], [7.844, 6.171, 18.957], [4.64, 8.316, 17.689], [1.946, 8.612, 18.847], [9.085, 2.944, 23.453], [6.644, 2.942, 23.508], [2.544, 1.19, 23.088], [6.324, 1.192, 21.69], [8.793, 7.198, 14.886], [7.791, 4.691, 23.082], [0.876, 2.64, 18.22], [1.395, 9.938, 23.514], [-0.042, 2.942, 21.985], [9.047, 1.198, 21.497], [6.161, 9.963, 18.006], [3.733, 1.37, 19.327], [7.745, 3.109, 19.356], [10.266, 5.225, 15.66], [10.174, 6.493, 19.896], [2.544, 8.188, 23.091], [1.564, 8.849, 16.179], [9.053, 4.707, 19.425], [5.206, 6.442, 21.981], [6.32, 4.692, 21.691], [7.791, 8.191, 23.083], [6.417, 6.172, 16.074], [4.647, 5.278, 15.601], [3.797, 1.192, 21.503], [7.425, 1.206, 17.756], [6.644, 6.442, 23.506], [3.837, 9.944, 23.46], [8.727, 8.121, 19.304], [3.796, 8.196, 21.504], [3.69, 8.04, 19.432], [7.794, 1.192, 23.08], [1.073, 1.191, 21.699], [-0.04, 9.939, 21.984], [10.264, 2.738, 19.9], [6.278, 3.026, 17.795], [1.611, 3.93, 14.298], [5.207, 2.942, 21.982], [7.29, 8.347, 17.8], [7.353, 4.613, 13.864], [7.873, 3.752, 16.716], [1.071, 4.692, 21.703], [1.397, 6.439, 23.521], [3.84, 6.442, 23.457], [7.541, 9.982, 19.636], [6.645, 9.942, 23.509], [0.102, 4.517, 18.149], [4.692, 9.99, 19.742], [9.042, 4.698, 21.498], [3.793, 4.696, 21.501], [9.086, 6.441, 23.462], [5.038, 2.948, 19.842], [1.072, 8.186, 21.702], [3.932, 4.767, 19.416], [5.206, 9.943, 21.985], [8.159, 5.447, 15.491], [10.014, 1.05, 17.879], [6.322, 8.193, 21.692], [2.667, 3.237, 18.916], [6.225, 10.272, 16.009], [4.663, 7.435, 14.714], [3.904, 5.038, 13.617], [10.196, 7.273, 11.565], [3.401, 8.023, 16.109], [4.997, 5.174, 11.452], [3.022, 6.044, 16.418], [8.716, 9.014, 12.834], [9.976, 8.161, 17.773], [1.025, 6.494, 17.748], [2.038, 0.846, 18.38], [7.343, 1.857, 14.224], [2.637, 6.22, 19.228], [0.053, 8.679, 14.37], [8.827, 1.497, 15.978], [5.262, 1.309, 14.717], [6.187, 6.69, 18.021], [7.322, 8.833, 14.734]]}, "run_times": ["melt and quench of 2 cells with the learned potential PET-MAD, 64 runs (163 atoms): 2,871 to 4,697 s each on 4 vCPUs (AMD EPYC).", "r²SCAN relaxation in VASP, 126 runs (163 atoms): 988 to 4,144 s each on 16 vCPUs (AMD EPYC, Intel Xeon).", "HSE06 single point in VASP, 4 runs (163 atoms): 1,244 to 1,640 s each on 16 vCPUs (AMD EPYC, Intel Xeon)."]}